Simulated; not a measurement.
{"formula": "Na2In3GaBr6", "space_group": "C2/m", "property": "relaxed structure and formation energy", "method": {"name": "r²SCAN+rVV10", "program": "dft"}, "notes": ["A learned potential took the relaxation's first steps, and DFT finished it. No distortion of lower symmetry was looked for, except any that an order of spins or orbitals brings, so the crystal may be unstable against one.", "The hull is built from a list of measured and predicted phases of these elements, in the same method. Most of those were relaxed by a learned potential and then loosely by DFT, which in a few left the potential's cell as it was.", "A label such as In1 counts that element's sites, in the structure's order.", "The formation energy is relative to bcc Na, fcc In, α-Ga and solid Br₂.", "Our list of phases has no other structure of this formula, so none was compared.", "The gap of a halide in r²SCAN+rVV10 is typically 25 to 35% too narrow, by our tests."], "structure": {"cell": {"a": 19.667, "b": 4.334, "c": 9.079, "beta": 106.58}, "sites": [["Na", "4i", 0.3299, 0, 0.1687], ["In", "2a", 0, 0, 0], ["In", "4i", 0.335, 0, 0.6792], ["Ga", "2c", 0, 0, 0.5], ["Br", "4i", 0.1696, 0, 0.6028], ["Br", "4i", 0.1745, 0, 0.0604], ["Br", "4i", 0.4845, 0, 0.2541]], "relaxed_in": "r²SCAN+rVV10", "before_relaxation": {"source": "a calculated one from the Alexandria database", "space_group": "C2/m", "cell": {"a": 19.916, "b": 4.483, "c": 9.182, "beta": 104.9}, "sites": [["Na", "4i", 0.3317, 0, 0.1669], ["In", "2a", 0, 0, 0], ["In", "4i", 0.3327, 0, 0.6732], ["Ga", "2c", 0, 0, 0.5], ["Br", "4i", 0.1665, 0, 0.6026], ["Br", "4i", 0.1741, 0, 0.0657], ["Br", "4i", 0.4887, 0, 0.2552]]}}, "values": {"formation_energy_eV_per_atom": -1.001, "energy_above_hull_meV_per_atom": 82, "cohesive_energy_eV_per_atom": 2.84, "band_gap_eV": 1.73, "gap_is_direct": false, "least_direct_gap_eV": 1.79, "density_g_per_cm3": 4.21, "volume_Å3_per_atom": 30.9, "magnetic_order": "none", "dimensions_of_bonding": 3, "is_polar": false, "nearest_neighbours_Å": {"Na–Br": 2.92, "Ga–Br": 3.06, "In–Br": 3.13}, "neighbours": {"Na": "6 Br at 2.92 to 3.00 Å [NaBr₆ octahedron, angles 87 to 93°]", "In1 and In2": "6 Br at 3.13 to 3.43 Å [InBr₆ octahedron, angles 79 to 101°]", "Ga": "6 Br (4 at 3.06 and 2 at 3.20 Å) [GaBr₆ octahedron, angles 85 to 95°]", "Br1": "2 Na at 3.00 Å, 3 In (1 at 3.13 and 2 at 3.34 Å) and 1 Ga at 3.20 Å", "Br2": "3 Na (1 at 2.93 and 2 at 2.99 Å) and 3 In (2 at 3.25 and 1 at 3.32 Å)", "Br3": "1 Na at 2.92 Å, 2 Ga at 3.06 Å and 3 In (2 at 3.24 and 1 at 3.43 Å)"}, "lowest_mixture_of_other_formulas": [{"formula": "InBr", "space_group": "Cmcm", "share_of_atoms": 0.5, "formation_energy_eV_per_atom": -0.741, "structure_is_from": "the Materials Project"}, {"formula": "NaBr", "space_group": "Fm-3m", "share_of_atoms": 0.25, "formation_energy_eV_per_atom": -1.8, "structure_is_from": "the Materials Project"}, {"formula": "NaGaBr3", "space_group": "P2_1/m", "share_of_atoms": 0.208, "formation_energy_eV_per_atom": -1.26, "structure_is_by_analogy": true}, {"formula": "Ga", "share_of_atoms": 0.042}], "energy_above_that_mixture_meV_per_atom": 82}, "notes_on_the_results": {"notes": ["Through its 6 Br, Na shares edges with 4 Na, 6 In and 2 Ga, and corners with 6 In. Through its 6 Br, In1 shares edges with 4 Na, 6 In and 2 Ga, and corners with 2 Na and 4 Ga. Through its 6 Br, In2 shares edges with 4 Na, 6 In and 2 Ga, and corners with 5 Na and 1 Ga. Through its 6 Br, Ga shares edges with 4 Na, 6 In and 2 Ga, and corners with 6 In.", "No moments survive from a start with parallel spins.", "The band gap is indirect, from the zone-boundary point k = (1, 0, 0) to the zone-boundary point k = (0.5, 0.5, 0). The least direct gap lies at the zone-boundary point k = (1, 0, 0). Here k is in the reciprocal axes of the conventional cell."], "on_the_method": {"known_error": "On compounds with a large volume per atom in our tests, it missed measured formation enthalpies by 0.06 eV per atom and volumes by 1.7% on average. Its competing phases and elements may have used any of our builds. Put on one zero, their energies agreed within 0.13 meV per atom in nine of ten, but about one magnetic run in fifty ended in another state."}}, "run_times": {"relaxation_and_ground_state": ["The learned potential PET-MAD, first guess at the structure, which DFT may not use (12 atoms): 14 s on 4 vCPUs (AMD EPYC).", "r²SCAN+rVV10 single point (12 atoms, 24 k-points, spin-polarised): 18 s on 4 vCPUs (Intel Xeon).", "r²SCAN+rVV10 relaxation, 2 runs (12 atoms): 10 s (24 k-points, 8 steps) and 17 s (108 k-points, 2 steps) on 16 vCPUs (Intel Xeon).", "r²SCAN+rVV10 single point with band energies, 2 runs (12 atoms, 24 k-points): 8 s (bands at 28 k-points) and 14 s (bands at 66 k-points) on 16 vCPUs (Intel Xeon).", "Together these used 15 vCPU-minutes."]}}